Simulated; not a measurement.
{"material": "amorphous Ge₀.₇Si₀.₃O₂ on monolayer WSe₂", "family": "amorphous insulators on monolayer channels", "design": {"channel": "WSe2", "host": "Ge", "guest": "Si", "share": 0.3, "nitrogen": 0}, "what": "band alignment of amorphous Ge₀.₇Si₀.₃O₂ and monolayer WSe₂, as the mean of 9 stacks", "method": "A stack is periodic, with one perfect trigonal prismatic sheet of 12 formula units between the two faces of a film of the insulator. The film was melted and quenched alone by the learned potential PET-MAD, with every mass set to 25 u, and four hydrogens on each face, which extra anions balance (two H₂O in an oxide). Restraints kept it within 21 Å, the anions apart, and each hydrogen on an anion near its face. That potential, with D3's dispersion, laid the sheet on the film and set the stack's height. Then r²SCAN+rVV10 relaxed its atoms for up to about eight steps at Γ, and r²SCAN at one other k-point lined up the sheet and the film's middle by the potentials at their atoms. The insulator's edges are medians over 6 cells of the glass alone, which PET-MAD quenched and r²SCAN relaxed. They are from PBE0 with 1/ε∞ of exact exchange, in one snapshot of PET-MAD's zero-point and 300 K vibrations. The sheet is cut from the 2H crystal, as r²SCAN+rVV10 relaxes that. Its edges are the free sheet's in HSE06, each moved as spin–orbit coupling moves r²SCAN's. The code is our DFT code, but for the crystal, the spin–orbit shifts and the glass's ε∞, which are VASP's. VASP is version 6.6.1, in our patched build r9 for the channel, and its unpatched build for the permittivity. Stacks and cells of the glass are tested by their structures, with limits of our own, and those that fail are left out of the means. A stack fails if its film flew apart in the melt, if its film is polarised, if it holds a molecule of N₂, or if it partly crystallised. A cell of the glass fails for either of the last two reasons, and also counts as partly crystallised if neighbouring cations' bond-order vectors q₆ overlap by over 0.5 on average. One with a bond between two anions is also run in r²SCAN on 2×2×2 k-points, and fails unless it has a gap of at least 0.5 eV there. Any that fail several tests are counted under only one. The method's own check against measurements was made without these tests. A film counts as polarised if its ions' formal charges, such as −2 for O, add up to a dipole of over 15 e Å, or if its potential varies by over 1 eV with depth. That potential is r²SCAN's at the atoms, less the bulk glass's, averaged over each of six layers 3 Å deep, and without the part that the two surfaces share in the median of this design's films. The optical permittivity is from r²SCAN in VASP.", "check_against_measurements": {"summary": "This method failed its check, against 20 barriers for holes by photoemission on MoS₂ and WS₂ of one or more layers. A change of insulator was 1.31 eV off (root mean square), where 0.5 was allowed and predicting no change gives 1.28. The values were 1.0 eV off, and the worst, one each of TiO₂ and ZnO, 2.5 eV. Three changes of channel on silica were 0.95 eV off, against 0.57. Six conduction edges by internal photoemission were from 0.4 eV too low to 1.4 eV too high. These figures are from before hydrogen was tethered to the anions in the melt. The channel's gap, which the barrier for electrons subtracts, is unchecked, as are the density, the permittivity and the bonds.", "properties": {}}, "caveats": ["A stack has a gap if r²SCAN gives it over 0.3 eV at its one k-point. The others are averaged in, and the mean is unsound if they are the majority.", "By our own rule, a cell is partly crystallised if its cations' strongest Bragg peak is over half a perfect crystal's. Glassy ones have 0.15 to 0.4 of it, and some lie between.", "The hybrid's gaps of these glasses can miss those of real films by about 2 eV either way. Silica's is 9.9 eV against a measured 8.9 (Afanas'ev and Stesmans, 2000).", "The quick quench leaves defects in some films, such as molecules of water, or silicon with under four anions."], "caution": "Some of these results are doubtful; see the notes after them.", "percent_of_stacks_with_a_gap": 100.0, "channel_gap_ev": 1.763, "values": {"electron_barrier_ev": 0.354, "hole_barrier_ev": 5.329, "insulator_gap_ev": 7.446, "density_g_cm3": 3.104, "optical_permittivity": 2.358}, "standard_errors_of_sampling": {"electron_barrier_ev": 0.138, "hole_barrier_ev": 0.143, "insulator_gap_ev": 0.169, "density_g_cm3": 0.033, "optical_permittivity": 0.018}, "standard_deviation_between_stacks_ev": 0.307, "with_the_glass_edges_from": {"r2scan": {"electron_barrier_ev": -0.771, "hole_barrier_ev": 3.073}, "hse06": {"electron_barrier_ev": -0.416, "hole_barrier_ev": 3.927}, "dielectric_dependent_pbe0_at_rest": {"electron_barrier_ev": 0.611, "hole_barrier_ev": 5.542}}, "tests_of_the_structures": {"stacks": {"calculated": 16, "passed": 9, "polarised": 7}, "cells_of_the_glass": {"calculated": 6, "passed": 6}}, "estimate_for_four_sheets": {"how": "No such stack was calculated. Four free sheets' edges are placed by the potentials at their outermost sheet's atoms, in the monolayer's line-up. They are from a 6×6 k-mesh, which can widen the gap by about 0.1 eV.", "electron_barrier_ev": 0.47, "hole_barrier_ev": 5.386, "channel_gap_ev": 1.59}, "definitions": "The barrier for holes is the channel's valence edge less the insulator's, and that for electrons is the insulator's conduction edge less the channel's. By our own rule, the glass's valence edge passes over one filled level for every 20 anions, which in oxides usually puts it 0.2 to 0.7 eV under the highest, and with nitrogen can put it further. Its conduction edge passes over up to as many empty levels that are spread over fewer than ten atoms.", "notes_on_the_results": {"caveats": ["The barriers rest on the dipoles of the film's faces, which the potential and the assumed amount of hydrogen set, and the standard errors leave that out. The potential feels no long-range field, and nothing keeps a film unpolarised. So a stack's barriers are for the film's middle, between faces whose own can differ by up to 1 eV in the stacks that count. An insulator that is grown on a sheet may meet it quite differently, and its screening of the sheet's gap isn't included."]}, "run_times": ["r²SCAN and HSE06 on the channel in our DFT code, 2 runs (3 to 12 atoms): 24 to 45 s each on 16 vCPUs (AMD EPYC, Intel Xeon).", "melt, quench and vibrations of the glass with PET-MAD, 6 runs (111 atoms): 1,515 to 1,641 s each on 4 vCPUs (AMD EPYC).", "r²SCAN relaxation of the glass in our DFT code, 6 runs (111 atoms): 100 to 684 s each on 16 vCPUs (AMD EPYC).", "levels of the glass in our DFT code, once with HSE06 and twice with dielectric-dependent PBE0, 6 runs (111 atoms): 326 to 715 s each on 16 vCPUs (AMD EPYC, Intel Xeon).", "melt and quench of the film with PET-MAD, 16 runs (150 atoms): 1,009 to 2,237 s each on 4 vCPUs (AMD EPYC, Intel Xeon).", "relaxation of the sheet on the film with PET-MAD and D3, 16 runs (186 atoms): 239 to 808 s each on 4 vCPUs (AMD EPYC, Intel Xeon).", "r²SCAN+rVV10 relaxation of the stack in our DFT code, 16 runs (186 atoms): 89 to 171 s each on 16 vCPUs (AMD EPYC, Intel Xeon)."]}